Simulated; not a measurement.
{"formula": "SrCuScSe2S", "space_group": "Cmcm", "property": "phonon spectrum", "method": {"name": "harmonic phonons by finite displacements in r²SCAN", "program": "The DFT code for the forces and phonopy 4.13 for the interpolation, with our own scripts for the force constants and sums", "known_error": "In our tests of r²SCAN on insulators without moments, the highest optical frequency at Γ, without any longitudinal shift, was typically 1.3% from the measured one (91 crystals) and the entropy at 298 K 1.2% (62), with nine in ten within about 6 and 4%, but one soft polar mode was 30% too low."}, "notes": ["The force constants are from frozen waves at 6 distinct wavevectors, on a superlattice that is at least 7 Å across.", "The LO–TO splitting is from Born charges and ε∞ found by perturbation theory with r²SCAN.", "The optical frequencies at Γ are without the shift of the longitudinal modes.", "On a superlattice under 10 Å across the displacements may be off by 5% or more, since it has few of the long waves on which they rest.", "The sums over the modes are given whether or not the crystal survives to each temperature, and leave out anharmonicity and thermal expansion.", "An instability between the calculated wavevectors could be missed, as could a weak one to a uniform strain.", "The Debye temperature is that of a Debye spectrum with the same mean frequency, and can lie far from the usual one, which rests on the sound waves.", "The dispersion's lines are in the reciprocal axes of the conventional cell, and run from Γ up to the wave that doubles the primitive cell. A point with * is interpolated, which is least sure for the lowest branches, and can make a real mode imaginary. At ζ = 0 the longitudinal modes have their shift for that direction. On a superlattice under 10 Å across, a low mode with * can be off by half or more, as one was in our test of HfVGe.", "Wavevectors q are in the reciprocal axes of the conventional cell. After ≡ comes the shortest equivalent one.", "The remaining notes are on the crystal's structure and ground state.", "r²SCAN puts Cu's and Ag's filled d levels too high, so such a compound's gap is typically 0.6 to 1.1 eV too narrow, and can close."], "values": {"has_imaginary_modes": false, "highest_frequency_cm-1": 309, "optical_frequencies_at_gamma_cm-1": [71, 73, 75, 79, 83, 93, 94, 100, 106, 108, 110, 112, 122, 125, 125, 134, 149, 165, 168, 168, 171, 177, 192, 196, 229, 233, 241, 258, 262, 269, 271, 272, 272], "highest_longitudinal_frequency_at_gamma_cm-1": 309, "frequencies_at_zone_boundary_cm-1": {"q = (0, 0, 1/2)": [40, 40, 43, 43, 72, 72, 83, 83, 92, 92, 100, 100, 114, 114, 120, 120, 130, 130, 151, 151, 159, 159, 167, 167, 194, 194, 209, 209, 244, 244, 264, 264, 271, 271, 299, 299], "q = (1, 0, 0) ≡ (0, 1, 0)": [46, 61, 66, 68, 69, 71, 74, 79, 81, 89, 93, 94, 106, 117, 120, 122, 125, 127, 129, 151, 166, 168, 175, 177, 180, 186, 188, 230, 233, 252, 258, 267, 267, 269, 272, 300], "q = (1, 0, 1/2) ≡ (0, 1, 1/2)": [59, 59, 69, 69, 71, 71, 76, 76, 86, 86, 99, 99, 107, 107, 117, 117, 125, 125, 155, 155, 161, 161, 168, 168, 184, 184, 207, 207, 242, 242, 271, 271, 272, 272, 290, 290], "q = (1/2, 1/2, 0)": [69, 74, 83, 91, 91, 92, 95, 97, 102, 109, 117, 118, 122, 122, 129, 130, 136, 150, 150, 151, 162, 172, 175, 179, 187, 188, 190, 213, 226, 236, 247, 258, 259, 260, 299, 305], "q = (1/2, 1/2, 1/2)": [73, 73, 87, 87, 88, 88, 99, 99, 104, 104, 118, 118, 125, 125, 132, 132, 148, 148, 155, 155, 172, 172, 174, 174, 185, 185, 188, 188, 242, 242, 252, 252, 258, 258, 301, 301]}, "dispersion_cm-1": {"(ζ, 0, 0)": {"ζ = 0": [0, 0, 0, 71, 73, 75, 79, 83, 93, 94, 100, 106, 109, 110, 112, 122, 125, 125, 134, 149, 165, 168, 171, 177, 192, 196, 229, 231, 233, 241, 258, 262, 269, 271, 272, 299], "ζ = 1/2*": [70, 72, 86, 90, 91, 92, 92, 100, 101, 109, 117, 118, 122, 123, 129, 131, 135, 148, 151, 152, 162, 172, 175, 178, 187, 188, 190, 213, 226, 235, 246, 258, 259, 260, 299, 305], "ζ = 1": [46, 61, 66, 68, 69, 71, 74, 79, 81, 89, 93, 94, 106, 117, 120, 122, 125, 127, 129, 151, 166, 168, 175, 177, 180, 186, 188, 230, 233, 252, 258, 267, 267, 269, 272, 300]}, "(0, ζ, 0)": {"ζ = 0": [0, 0, 0, 71, 73, 75, 79, 83, 93, 94, 100, 106, 108, 110, 113, 125, 125, 134, 149, 156, 165, 168, 168, 171, 177, 192, 196, 230, 233, 241, 260, 262, 269, 272, 272, 300], "ζ = 1/2*": [29, 37, 53, 70, 72, 75, 78, 80, 82, 93, 93, 96, 107, 116, 119, 122, 124, 131, 145, 150, 166, 168, 173, 174, 178, 190, 191, 230, 233, 250, 253, 266, 269, 270, 272, 300], "ζ = 1": [46, 61, 66, 68, 69, 71, 74, 79, 81, 89, 93, 94, 106, 117, 120, 122, 125, 127, 129, 151, 166, 168, 175, 177, 180, 186, 188, 230, 233, 252, 258, 267, 267, 269, 272, 300]}, "(0, 0, ζ)": {"ζ = 0": [0, 0, 0, 71, 73, 75, 79, 83, 93, 94, 100, 108, 109, 110, 112, 122, 125, 133, 134, 149, 165, 168, 168, 171, 192, 196, 200, 229, 237, 258, 262, 269, 271, 272, 272, 309], "ζ = 1/4*": [20, 23, 40, 60, 61, 81, 84, 87, 91, 94, 95, 105, 110, 115, 115, 121, 126, 133, 137, 152, 165, 166, 167, 167, 193, 196, 202, 222, 240, 249, 262, 268, 270, 271, 286, 307], "ζ = 1/2": [40, 40, 43, 43, 72, 72, 83, 83, 92, 92, 100, 100, 114, 114, 120, 120, 130, 130, 151, 151, 159, 159, 167, 167, 194, 194, 209, 209, 244, 244, 264, 264, 271, 271, 299, 299]}}, "density_of_states": {"bin_width_cm-1": 20, "percent_of_modes": [0, 1, 2, 8, 15, 12, 12, 8, 8, 8, 4, 5, 5, 7, 4, 1]}, "mean_frequency_cm-1": 157, "mean_frequency_by_element_cm-1": {"Sr": 104, "Cu": 123, "Sc": 189, "Se": 140, "S": 247}, "debye_temperature_of_the_mean_frequency_K": 302, "widest_gap_cm-1": 0, "zero_point_energy_meV_per_atom": 29.3, "vibrational_free_energy_meV_per_atom": {"50 K": 29, "100 K": 25, "200 K": 4, "298 K": -27, "600 K": -166, "1000 K": -410}, "vibrational_entropy_J_per_K_mol_atoms": {"50 K": 3.7, "100 K": 12.3, "200 K": 25.9, "298 K": 35.1, "600 K": 52.0, "1000 K": 64.6}, "isochoric_heat_capacity_J_per_K_mol_atoms": {"50 K": 8.0, "100 K": 16.5, "200 K": 22.1, "298 K": 23.6, "600 K": 24.6, "1000 K": 24.8}, "isochoric_specific_heat_at_298_K_J_per_g_K": 0.367, "mean_on_site_force_constant_N_per_m": {"Sr": 63, "Cu": 67, "Sc": 103, "Se": 101, "S": 122}, "rms_displacement_along_one_axis_at_298_K_Å": {"Sr": 0.103, "Cu": 0.11, "Sc": 0.089, "Se": 0.087, "S": 0.085}, "rms_displacement_along_one_axis_at_0_K_Å": {"Sr": 0.045, "Cu": 0.05, "Sc": 0.048, "Se": 0.042, "S": 0.049}, "rms_displacement_by_axis_at_298_K_Å": {"Sr": {"a": 0.087, "b": 0.101, "c": 0.12}, "Cu": {"a": 0.115, "b": 0.11, "c": 0.106}, "Sc": {"a": 0.085, "b": 0.093, "c": 0.088}, "Se": {"a": 0.087, "b": 0.086, "c": 0.089}, "S": {"a": 0.082, "b": 0.09, "c": 0.083}}}, "structure": {"cell": {"a": 3.935, "b": 13.292, "c": 9.914}, "sites": [["Sr", "4c", 0, 0.2606, 0.25], ["Cu", "4c", 0, 0.5253, 0.25], ["Sc", "4a", 0, 0, 0], ["Se", "8f", 0, 0.3635, 0.5564], ["S", "4c", 0, 0.9319, 0.25]], "relaxed_in": "r²SCAN", "starting_structure": "a calculated one from the Open Quantum Materials Database"}, "ground_state": {"method": "r²SCAN", "program": "dft", "energy_above_hull_meV_per_atom": 0, "magnetic_order": "none"}, "notes_on_the_results": {"notes": ["The zone's boundary is listed only where a wave doubles the cell. The softest mode there has 42% of its kinetic energy on Se, 26% on Sr and 15% on Cu, and moves the atoms mostly along b.", "The spectrum has no gap wider than 6 cm⁻¹."]}, "run_times": {"this_property": ["r²SCAN single point, 55 runs: from 33 s (12 atoms, 256 k-points) to 2.8 min (24 atoms, 128 k-points) on 16 vCPUs (AMD EPYC), summing to 81 min.", "r²SCAN DFPT permittivity and Born charges with their ground state (12 atoms, 96 k-points, further k-points of its own for the field's response): 36 s on 16 vCPUs (AMD EPYC).", "phonopy, phonon spectrum and thermal properties from given force constants (12 atoms): 6 s on 4 vCPUs (Intel Xeon).", "phonopy, phonon density of states from given force constants (12 atoms): 2 s on 4 vCPUs (Intel Xeon).", "phonopy, phonon dispersion from given force constants (12 atoms): 2 s on 4 vCPUs (Intel Xeon).", "Together these used 22 vCPU-hours."]}}